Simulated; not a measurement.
{"formula": "Li2CaPbCl6", "space_group": "R3", "property": "relaxed structure and formation energy", "method": {"name": "r²SCAN", "program": "dft", "known_error": "On oxides and halides in our tests, it missed measured formation enthalpies by 0.07 eV per atom and volumes by 1% on average. Its competing phases and elements may have used any of our builds. Put on one zero, their energies agreed within 0.13 meV per atom in nine of ten, but about one magnetic run in fifty ended in another state."}, "notes": ["A learned potential took the relaxation's first steps, and DFT finished it. No distortion of lower symmetry was looked for, except any that an order of spins or orbitals brings, so the crystal may be unstable against one.", "The values with spin–orbit coupling rest on a further run, with no atom moved. All the others leave it out. In our tests on four compounds of Pb, formation energies lay 0.12 eV per atom below measured enthalpies on average without the coupling, and 0.03 below with it.", "The hull is built from a list of measured and predicted phases of these elements, in the same method. Most of those were relaxed by a learned potential and then loosely by DFT, which in a few left the potential's cell as it was.", "Without spin–orbit coupling, which lowers free atoms of Tl, Pb, Bi and Po, the cohesive energy is too high.", "A label such as Li1 counts that element's sites, in the structure's order.", "The formation energy is relative to bcc Li, fcc Ca, fcc Pb and Cl₂ molecules.", "Our list of phases has no other structure of this formula, so none was compared.", "Without spin–orbit coupling, the gap in r²SCAN of a halide of Tl or Pb is typically about 10% too narrow.", "With spin–orbit coupling a gap in r²SCAN is usually too narrow, so it needn't be nearer the real one than the gap without."], "values": {"formation_energy_eV_per_atom": -2.043, "energy_above_hull_meV_per_atom": 27, "cohesive_energy_eV_per_atom": 3.63, "band_gap_eV": 4.55, "gap_is_direct": false, "least_direct_gap_eV": 4.57, "density_g_per_cm3": 3.26, "volume_Å3_per_atom": 24.14, "magnetic_order": "none", "formation_energy_with_spin_orbit_eV_per_atom": -2.011, "band_gap_with_spin_orbit_eV": 3.9, "least_direct_gap_with_spin_orbit_eV": 3.92, "dimensions_of_bonding": 3, "is_polar": true, "nearest_neighbours_Å": {"Li–Cl": 2.47, "Ca–Cl": 2.75, "Pb–Cl": 2.89}, "neighbours": {"Li1": "6 Cl (3 at 2.53 and 3 at 2.70 Å) [LiCl₆ octahedron, angles 81 to 97°]", "Li2": "6 Cl (3 at 2.47 and 3 at 2.75 Å) [LiCl₆ octahedron, uneven bonds, angles 84 to 97°]", "Ca": "6 Cl (3 at 2.75 and 3 at 2.76 Å) [CaCl₆ octahedron, angles 79 to 104°]", "Pb": "6 Cl (3 at 2.89 and 3 at 2.90 Å) [PbCl₆ octahedron, angles 78 to 107°]", "Cl1": "2 Li at 2.53 and 2.75 Å, 1 Ca at 2.75 Å and 1 Pb at 2.90 Å", "Cl2": "2 Li at 2.47 and 2.70 Å, 1 Ca at 2.76 Å and 1 Pb at 2.89 Å"}, "shortest_distances_of_other_pairs_Å": {"Li–Ca": 3.64, "Li–Pb": 3.74}, "lowest_mixture_of_other_formulas": [{"formula": "LiCl", "space_group": "Fm-3m", "share_of_atoms": 0.4, "formation_energy_eV_per_atom": -2.071, "structure_is_from": "the Materials Project"}, {"formula": "CaCl2", "space_group": "Pbcn", "share_of_atoms": 0.3, "formation_energy_eV_per_atom": -2.74, "structure_is_from": "the Materials Project"}, {"formula": "PbCl2", "space_group": "Pnma", "share_of_atoms": 0.3, "formation_energy_eV_per_atom": -1.399, "structure_is_from": "the Materials Project"}], "energy_above_that_mixture_meV_per_atom": 27}, "structure": {"cell": {"a": 6.8, "c": 18.09}, "sites": [["Li", "3a", 0, 0, 0], ["Li", "3a", 0, 0, 0.4999], ["Ca", "3a", 0, 0, 0.2013], ["Pb", "3a", 0, 0, 0.7065], ["Cl", "9b", 0.007, 0.372, 0.2635], ["Cl", "9b", 0.0097, 0.609, 0.7648]], "relaxed_in": "r²SCAN", "before_relaxation": {"source": "a calculated one from the Alexandria database", "space_group": "R3", "cell": {"a": 6.852, "c": 18.408}, "sites": [["Li", "3a", 0, 0, 0], ["Li", "3a", 0, 0, 0.4993], ["Ca", "3a", 0, 0, 0.2013], ["Pb", "3a", 0, 0, 0.7051], ["Cl", "9b", 0.0062, 0.3687, 0.2648], ["Cl", "9b", 0.0111, 0.6139, 0.7668]]}}, "notes_on_the_results": {"notes": ["Through its 6 Cl, Li1 shares a face with 1 Ca, edges with 3 Pb, and corners with 6 Li (Li–Cl–Li 139 to 146°) and 3 Ca. Through its 6 Cl, Li2 shares a face with 1 Pb, edges with 3 Ca, and corners with 6 Li (Li–Cl–Li 139 to 146°) and 3 Pb. Through its 6 Cl, Ca shares a face with 1 Li, edges with 3 Li, and corners with 3 Li and 6 Pb. Through its 6 Cl, Pb shares a face with 1 Li, edges with 3 Li, and corners with 3 Li and 6 Ca.", "No moments survive from a start with parallel spins.", "The band gap is indirect, from a point near k = (0.23, −0.07, 0.09) to the zone-boundary point k = (0, 0, 1.5). The least direct gap lies at the zone-boundary point k = (0, 0, 1.5). Here k is in the reciprocal axes of the conventional cell."]}, "run_times": {"relaxation_and_ground_state": ["The learned potential PET-MAD, first guess at the structure, which DFT may not use (10 atoms): 19 s on 4 vCPUs (AMD EPYC).", "r²SCAN single point, 3 runs (10 atoms): from 8 s (3×3×3 k-mesh) to 19 s (196 k-points) on 4 vCPUs (Intel Xeon), summing to 44 s.", "r²SCAN relaxation (10 atoms, 50 k-points, 4 steps): 13 s on 4 vCPUs (Intel Xeon).", "r²SCAN single point with band energies, 2 runs (10 atoms, 50 k-points): 16 s (bands at 18 k-points) and 19 s (bands at 41 k-points) on 4 vCPUs (Intel Xeon).", "r²SCAN+SOC single point with band energies, 2 runs (10 atoms, 3×3×3 k-mesh): 6 s (with a search for the band edges over many further k-points) and 14 s (bands at 11 k-points) on 16 vCPUs (Intel Xeon).", "Together these used 13 vCPU-minutes."]}}